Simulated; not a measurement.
{"formula": "MnRhPd6", "space_group": "C2/m", "property": "orbital make-up of the electronic states", "method": {"name": "r²SCAN, with Löwdin's projections of the states", "program": "our DFT code", "known_error": "In our tests on 61 crystals, our DFT code and VASP agreed within 0.05 eV on a centre and 1 point on a share nine times in ten, but another choice of orbitals often changes a share by 10 to 60% of itself, and typically moves a centre by 0.1 eV, or by 0.3 for an early metal's d and 0.7 for a metal's p."}, "notes": ["Our DFT code projects the states on free atoms' orbitals, made orthogonal by Löwdin's method, and our own script averages over energy, so counts and shares are approximate.", "A shell's centre is the mean energy of the middle 80% of its filled states, over all its element's atoms, and its marks are the means around their 10% and 90% points. Its count includes its share of the bonds, so a formally empty shell has one too.", "Energies are from the Fermi level, and states are counted down to −12 eV. A shell may have gaps between its marks, so its centre is a mean and needn't be a level. Weight in a distant band can pull a mark far out, and the centre too.", "Densities of states are of both spins, and are converged to about 5%, except beside narrow peaks and in dips. Those at the Fermi level are averaged over about 0.1 eV, so beside a steep edge they take in its tail.", "The rest of the states lies in shells that aren't named, such as most elements' outer s, or in no orbital, as between the atoms. Most metals' empty p shells aren't projected on, so their neighbours' counts and shares take in part of that weight.", "The remaining notes are on the crystal's structure and ground state.", "r²SCAN can give a metal moments that are too large, or that the real one lacks, and can choose the wrong order."], "caution": "The crystal's structure or ground state is in some doubt; see the notes after the results.", "structure": {"cell": {"a": 8.724, "b": 3.898, "c": 7.795, "beta": 116.63}, "sites": [["Mn", "2a", 0, 0, 0], ["Rh", "2c", 0, 0, 0.5], ["Pd", "4i", 0.2479, 0, 0.3742], ["Pd", "4i", 0.2506, 0, 0.8754], ["Pd", "4i", 0.4983, 0, 0.2507]], "relaxed_in": "r²SCAN", "starting_structure": "a calculated one from the Alexandria database"}, "values": {"filled_shells": {"Mn 3d": {"electrons_per_atom": 5.4, "centre_eV": -2.98, "lower_mark_eV": -4.7, "upper_mark_eV": -1.1}, "Rh 4d": {"electrons_per_atom": 8.2, "centre_eV": -2.39, "lower_mark_eV": -4.8, "upper_mark_eV": -0.4}, "Pd 4d": {"electrons_per_atom": 9.3, "centre_eV": -2.72, "lower_mark_eV": -4.8, "upper_mark_eV": -0.6}}, "states_at_the_fermi_level_per_eV_per_atom": 0.97, "mean_states_per_eV_per_atom_in_ranges_from_the_fermi_level": {"−1.5 to 0 eV": 1.55, "−0.3 to 0 eV": 1.3, "0 to 0.3 eV": 0.75, "0 to 1.5 eV": 0.48}, "shares_at_the_fermi_level_percent": {"Pd 4d": 66, "Rh 4d": 23, "Mn 3d": 2, "the rest": 9}, "states_at_the_fermi_level_per_eV_per_atom_of_its_element": {"Mn 3d": 0.18, "Rh 4d": 1.76, "Pd 4d": 0.85}}, "ground_state": {"method": "r²SCAN", "program": "our DFT code", "energy_above_hull_meV_per_atom": 58, "magnetic_order": "ferrimagnetic"}, "notes_on_the_results": {"notes": ["Within 1.5 eV of the Fermi level the density of states, per eV and atom and averaged over about 0.1 eV, is highest (1.96) at the lower end of that range. Within 1.5 eV of the Fermi level it is lowest (0.30) at +1.25 eV.", "The remaining notes are on the crystal's structure and ground state.", "In its magnetic order, a distortion shifts atoms by up to 0.02 Å, which is averaged out in the structure that is given.", "The ground state leaves out spin–orbit coupling, which is strong on Rh, and can change or remove the moments, and with them the order and any gap."]}, "run_times": {"this_property": ["Our DFT code, r²SCAN single point with density of states (16 atoms, 400 k-points, 2,592-point k-mesh for the density of states, spin-polarised): 5.5 min on 16 vCPUs (AMD EPYC)."]}}